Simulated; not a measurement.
{"formula": "La2PtCuAs2O2", "space_group": "P-4m2", "property": "orbital make-up of the electronic states", "method": {"name": "r²SCAN, with Löwdin's projections of the states", "program": "our DFT code", "known_error": "In our tests on 61 crystals, our DFT code and VASP agreed within 0.05 eV on a centre and 1 point on a share nine times in ten, but another choice of orbitals often changes a share by 10 to 60% of itself, and typically moves a centre by 0.1 eV, or by 0.3 for an early metal's d and 0.7 for a metal's p."}, "notes": ["Our DFT code projects the states on free atoms' orbitals, made orthogonal by Löwdin's method, and our own script averages over energy, so counts and shares are approximate.", "A shell's centre is the mean energy of the middle 80% of its filled states, over all its element's atoms, and its marks are the means around their 10% and 90% points. Its count includes its share of the bonds, so a formally empty shell has one too.", "What a shell has below the lowest energy that is counted, as in the 2s bands of N, O and F, is left out, so its count can be short.", "Energies are from the Fermi level, and states are counted down to −12 eV, or −17 for As 4s. A shell may have gaps between its marks, so its centre is a mean and needn't be a level. Weight in a distant band can pull a mark far out, and the centre too.", "Densities of states are of both spins, and are converged to about 5%, except beside narrow peaks and in dips. Those at the Fermi level are averaged over about 0.1 eV, so beside a steep edge they take in its tail.", "The rest of the states lies in shells that aren't named, such as most elements' outer s, or in no orbital, as between the atoms. Most metals' empty p shells aren't projected on, so their neighbours' counts and shares take in part of that weight.", "The d shell of La is wide enough to take in part of the neighbours' states, so its weight in the filled states and at the Fermi level can be too high.", "The f shell of La is empty in the free atom, so its count is mixed in from other states, and its weight in the filled states and at the Fermi level depends much on the projection.", "These states are calculated without spin–orbit coupling, which would split Pt 5d.", "The remaining notes are on the crystal's structure and ground state.", "r²SCAN binds monovalent Cu in oxides too weakly against divalent Cu and the metal, by about 0.1 eV for each Cu atom in our test against measurement. So it makes Cu₂O unstable against CuO and Cu, though the real one is stable."], "values": {"filled_shells": {"La 5d": {"electrons_per_atom": 1.4, "centre_eV": -4.1, "lower_mark_eV": -6.1, "upper_mark_eV": -1.4}, "La 4f": {"electrons_per_atom": 0.2, "centre_eV": -3.14, "lower_mark_eV": -4.6, "upper_mark_eV": -0.5}, "Pt 5d": {"electrons_per_atom": 8.9, "centre_eV": -4.02, "lower_mark_eV": -5.8, "upper_mark_eV": -1.5}, "Cu 3d": {"electrons_per_atom": 9.7, "centre_eV": -3.21, "lower_mark_eV": -4.4, "upper_mark_eV": -2.0}, "As 4s": {"electrons_per_atom": 1.7, "centre_eV": -11.6, "lower_mark_eV": -12.6, "upper_mark_eV": -6.0}, "As 4p": {"electrons_per_atom": 3.7, "centre_eV": -3.68, "lower_mark_eV": -6.0, "upper_mark_eV": -0.6}, "O 2p": {"electrons_per_atom": 4.7, "centre_eV": -3.94, "lower_mark_eV": -4.7, "upper_mark_eV": -3.1}}, "states_at_the_fermi_level_per_eV_per_atom": 0.33, "mean_states_per_eV_per_atom_in_ranges_from_the_fermi_level": {"−1.5 to 0 eV": 0.35, "−0.3 to 0 eV": 0.38, "0 to 0.3 eV": 0.32, "0 to 1.5 eV": 0.25}, "shares_at_the_fermi_level_percent": {"As 4p": 47, "Pt 5d": 19, "La 5d": 10, "Cu 3d": 9, "La 4f": 4, "O 2p": 3, "As 4s": 1, "the rest": 7}, "states_at_the_fermi_level_per_eV_per_atom_of_its_element": {"La 5d": 0.13, "La 4f": 0.054, "Pt 5d": 0.51, "Cu 3d": 0.24, "As 4s": 0.016, "As 4p": 0.63, "O 2p": 0.04}}, "structure": {"cell": {"a": 4.185, "c": 8.396}, "sites": [["La", "2g", 0, 0.5, 0.36], ["Pt", "1a", 0, 0, 0], ["Cu", "1b", 0.5, 0.5, 0], ["As", "2g", 0, 0.5, 0.8449], ["O", "1c", 0.5, 0.5, 0.5], ["O", "1d", 0, 0, 0.5]], "relaxed_in": "r²SCAN", "starting_structure": "a calculated one from the Open Quantum Materials Database"}, "ground_state": {"method": "r²SCAN", "program": "our DFT code", "energy_above_hull_meV_per_atom": 25, "magnetic_order": "none"}, "notes_on_the_results": {"notes": ["Within 1.5 eV of the Fermi level the density of states, per eV and atom and averaged over about 0.1 eV, is highest (0.45) at +0.55 eV. It stays above half of that from −1.63 to +0.83 eV, which reaches beyond those 1.5 eV. Within 1.5 eV of the Fermi level it is lowest (0.049) at the upper end of that range."]}, "run_times": {"this_property": ["Our DFT code, r²SCAN single point with density of states (8 atoms, 405 k-points, 2,048-point k-mesh for the density of states): 23 s on 16 vCPUs (AMD EPYC)."]}}